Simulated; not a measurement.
{"formula": "GeSi", "space_group": "F-43m", "property": "point defect", "of": {"defect": "Fe on Si's site"}, "method": {"name": "HSE06 supercell at one k-point, with the atoms held where r²SCAN left them after a search in PBEsol, and corrected for its size", "program": "VASP 6.6.1, with our DFT code for the band gap and the permittivities, and pydefect 0.10.1 for the correction", "known_error": "Twelve levels of V to Ni in five semiconductors, none an oxide or halide, lay 0.2 eV too near the valence band on average and up to 0.75."}, "notes": ["VASP then ran HSE06 on four of the defect's structures and on the perfect cell, with the atoms held. Those are the states that were stable in r²SCAN or might become so, with any other spin that lay lowest in PBEsol but that neither of the two could hold, and the hybrid hasn't tested any other charge. The valence-band top is the perfect cell's highest level, moved by r²SCAN's step from its k-point to the true top, and the gap of 1.1 eV is HSE06's by our DFT code.", "Only the nearest neighbours are listed, so longer bonds may be left out."], "caution": "Some of these results are doubtful; see the notes after them.", "structure": {"cell": {"a": 5.545}, "sites": [["Ge", "4a", 0, 0, 0], ["Si", "4c", 0.25, 0.25, 0.25]], "relaxed_in": "r²SCAN", "starting_structure": "a calculated one from the Materials Project"}, "values": {"host_band_gap_eV": 1.1, "further_charges_may_be_stable": true}, "ground_state": {"method": "r²SCAN", "program": "our DFT code", "energy_above_hull_meV_per_atom": 13, "magnetic_order": "none"}, "notes_on_the_results": {"notes": ["Charges from 0 to −4 were calculated, in a supercell of 54 atoms whose images lie 11.8 Å apart. There, at one mean-value k-point, away from Γ, VASP relaxed 26 defect structures with PBEsol, and then, with r²SCAN, the best at each charge that the defect held. A relaxation stops, often at its first step in the second functional, once it is predicted to gain under 4 meV more in the first or 8 meV in the second, and that gain is counted. One that runs out of steps may have up to 50 meV left. The size correction (after Kumagai and Oba) uses a static permittivity of 13.0.", "As the Fermi level rises through the gap, the defect's charge goes from 0 to −1, then −2. (0/−1) lies 0.67 eV above the valence-band top and 0.43 eV below the conduction-band bottom. (−1/−2) lies 1.04 eV above the valence-band top and 0.06 eV below the conduction-band bottom. No positive state was found to be stable in the gap.", "Counting from the valence-band top, the study from r²SCAN's energies, in the same gap, has (0/−1) at 0.68 eV.", "At a charge of −2, with four unpaired electrons and 93% of the atoms' spin on one Fe, it has 4 Ge at 2.35 Å, where Si had 4 Ge at 2.40 Å. At a charge of −1, with three unpaired electrons and 87% of the atoms' spin on one Fe, it has 4 Ge at 2.35 Å, where Si had 4 Ge at 2.40 Å. At a charge of 0, with four unpaired electrons and 91% of the atoms' spin on one Fe, it has 4 Ge at 2.39 to 2.42 Å, where Si had 4 Ge at 2.40 Å.", "In HSE06 some of the charge is in a band at a charge of −4, so that state is left out.", "Where Fe has a partly filled d or f shell, its levels are less sure, since its structures and spins come from semilocal functionals, and a hybrid too can misplace such a shell. No run was made at a positive charge, since the search stops where PBEsol shows no level of the defect's own for more holes, so such a state isn't ruled out. That near the conduction-band bottom, and at so high a charge, (−1/−2) may not lie in the gap at all, given the error of the correction for the cell's size.", "Another form of this crystal is 5 meV per atom lower, so this one may be unstable to a distortion that this supercell can't hold.", "The remaining notes are on the crystal's structure and ground state.", "At its size, the gap in r²SCAN is typically 20 to 40% too narrow, by our tests, and can be under half the real one."]}, "run_times": {"this_property": ["Our DFT code, r²SCAN single point (2 atoms, 6×6×6 k-mesh): 2 s on 4 vCPUs (AMD EPYC 9R05).", "Our DFT code, HSE06 single point with band energies (2 atoms, 7×7×7 k-mesh, bands at 2 k-points): 6 s on 16 vCPUs (AMD EPYC).", "Our DFT code, r²SCAN single point with band energies (2 atoms, 432 k-points, bands at 4 k-points): 3 s on 4 vCPUs (Intel Xeon 6975P-C).", "Our DFT code, r²SCAN DFPT Γ-point phonons, permittivity and Born charges with their ground state (2 atoms, 7×7×7 k-mesh, 10×10×10 k-mesh for the density and further k-points of its own for the field's response): 12 s on 4 vCPUs (Intel Xeon 6975P-C).", "pydefect, finite-size charge corrections, 33 runs: 2 to 3 s each on 4 vCPUs, summing to 75 s.", "Its runs, timed or not, include those on the perfect crystal, and the semilocal search for the defect's structures."]}}